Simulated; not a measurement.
{"formula": "V6PtAs", "space_group": "Pm-3", "property": "magnetic ordering temperature, exchange couplings and magnons", "method": {"name": "r²SCAN linear response, with a classical Monte Carlo", "program": "The DFT code and UppASD 6.0.2"}, "notes": ["The spins are turned slightly, with all the electrons free to relax, and the energy is mapped on E = −Σ J e·e over pairs of unit vectors, so a positive J favours parallel spins.", "The response is on a k-mesh of 432 points, with 172 empty bands and a smearing of 0.1 eV.", "The model leaves out anisotropy, which can hold a collinear order against a small gain.", "The Curie–Weiss temperature is much rougher than an ordering temperature, and can have the wrong sign where couplings compete.", "A coupling's neighbours are the number of such pairs that an atom of its first site has, on average.", "The values leave out spin–orbit coupling.", "The remaining notes are on the crystal's structure and ground state.", "r²SCAN can give a metal moments that are too large, or that the real one lacks, and can choose the wrong order."], "caution": "Some of these results are doubtful; see the notes after them.", "structure": {"cell": {"a": 4.764}, "sites": [["V", "6f", 0.2517, 0, 0.5], ["Pt", "1a", 0, 0, 0], ["As", "1b", 0.5, 0.5, 0.5]], "relaxed_in": "r²SCAN", "starting_structure": "a calculated one from the Open Quantum Materials Database"}, "values": {"neel_temperature_K": null, "mean_field_temperature_K": null, "curie_weiss_temperature_K": 31, "model_keeps_the_order": false, "magnon_bandwidth_meV": null, "mean_spins_with_what_they_induce_μB": {"V": 0.66}, "chief_couplings": [{"pair": "V–V", "distance_Å": 2.37, "neighbours": 0.5, "spins": "opposed", "J_meV": -38.9}, {"pair": "V–V", "distance_Å": 2.37, "neighbours": 0.5, "spins": "opposed", "J_meV": -5.6}, {"pair": "V–V", "distance_Å": 2.4, "neighbours": 0.5, "spins": "opposed", "J_meV": -6.8}, {"pair": "V–V", "distance_Å": 2.4, "neighbours": 0.5, "spins": "parallel", "J_meV": -1.6}, {"pair": "V–V", "distance_Å": 2.92, "neighbours": 2, "spins": "opposed", "J_meV": -1.8}, {"pair": "V–V", "distance_Å": 2.92, "neighbours": 2, "spins": "parallel", "J_meV": -0.5}, {"pair": "V–V", "distance_Å": 4.76, "neighbours": 1, "spins": "parallel", "J_meV": 5.3}, {"pair": "V–V", "distance_Å": 4.76, "neighbours": 1, "spins": "opposed", "J_meV": 2.4}, {"pair": "V–V", "distance_Å": 4.76, "neighbours": 4, "spins": "75% opposed", "J_meV": 0.1}, {"pair": "V–V", "distance_Å": 5.33, "neighbours": 8, "spins": "25% opposed", "J_meV": {"from": -0.1, "to": 6.1}}, {"pair": "V–V", "distance_Å": 7.15, "neighbours": 0.5, "spins": "opposed", "J_meV": 5.6}, {"pair": "V–V", "distance_Å": 7.15, "neighbours": 0.5, "spins": "opposed", "J_meV": -2.7}, {"pair": "V–V", "distance_Å": 7.15, "neighbours": 9, "spins": "72% opposed", "J_meV": 0.3}]}, "ground_state": {"method": "r²SCAN", "program": "dft", "energy_above_hull_meV_per_atom": 46, "magnetic_order": "antiferromagnetic", "kind_of_order_is_decided_in_this_method": false}, "notes_on_the_results": {"notes": ["In this calculation it is a metal. The moment on V (0.20 μB) counts as induced, and not as a spin.", "All of one atom's couplings add up to: V +39.6 meV. In such a sum each counts as positive where it favours this order. The model fades them out between 7 and 14 Å, and each sum is of the faded ones, though the chief couplings are given whole. Pairs that the crystal's symmetry relates have different couplings in this order, which no Heisenberg model on a rigid lattice would give. One cause may be that the order strains the cell, so that the pairs' lengths differ from those listed by up to 0.03 Å. The couplings are therefore averaged, and then add up to: V +23.2 meV. In the model, parallel spins lie 7.6 meV per spin above this order, with the structure held.", "Cooled in UppASD, the model ends in a spiral or canted state, 7.3 meV per spin below this order. That gain is 38.8% of the cooled state's energy. In that state the V–V pairs at 2.40 Å that are parallel in this order have a mean cosine of −0.84, and the V–V pairs at 5.33 Å that are opposed in this order have a mean cosine of +0.90. That is for the averaged couplings. With those that were calculated, a small turn lowers this order's energy.", "In a classical Monte Carlo (UppASD) the cooled state orders at 52 K, against 147 K in mean field. Since that state isn't the collinear order that was calculated, neither of its temperatures is given as a value. Couplings from small turns may not hold so far from the calculated order, so they suggest only that turning some spins would lower it. Moments this small change their size as they turn, which the model leaves out, so the temperatures may be wrong by a factor of two or more.", "The remaining notes are on the crystal's structure and ground state.", "The magnetic order is undecided, since the lowest states are too close to rank with confidence.", "In its magnetic order, a distortion strains the crystal by up to 0.2%, which is averaged out in the structure that is given."]}, "run_times": {"this_property": ["r²SCAN single point (16 atoms, 64 k-points, spin-polarised, light settings): 31 s on 4 vCPUs (AMD EPYC).", "r²SCAN single point with exchange couplings (16 atoms, 432 k-points, spin-polarised): 3.4 h on 16 vCPUs (AMD EPYC).", "UppASD, classical Heisenberg Monte Carlo temperature scan with the model's ground state (8 spins and 1,704 couplings per cell, supercells of some thousands of spins): 46 s on 16 vCPUs (Intel Xeon).", "Together these used 55 vCPU-hours."]}}